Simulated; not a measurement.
{"formula": "K4Au2BiSb", "space_group": "Amm2", "property": "electric field gradients and quadrupole couplings", "method": {"name": "r²SCAN+rVV10", "program": "dft", "known_error": "These runs use's own PAW data, which differ from the ground state's."}, "notes": ["Spin–orbit coupling is left out, which can move the gradients at and beside Au, Bi and Sb. In our tests it moved some heavy elements' by next to nothing, and Bi's in Bi₂Se₃ by over half.", "The remaining notes are on the crystal's structure and ground state.", "With spin–orbit coupling a gap in r²SCAN+rVV10 is usually too narrow, so it needn't be nearer the real one than the gap without."], "caution": "The crystal's structure or ground state is in some doubt; see the notes after the results.", "values": {"sites": {"K1": {"Vzz_1e21_V_per_m2": -0.48, "asymmetry": 0.12, "isotope": "39K", "quadrupole_coupling_size_MHz": 0.704, "highest_NQR_line_MHz": 0.353}, "K2": {"Vzz_1e21_V_per_m2": -0.8, "asymmetry": 0.33, "isotope": "39K", "quadrupole_coupling_size_MHz": 1.17, "highest_NQR_line_MHz": 0.595}, "Au": {"Vzz_1e21_V_per_m2": -45.0, "asymmetry": 0.06, "isotope": "197Au", "quadrupole_coupling_size_MHz": 595, "highest_NQR_line_MHz": 298}, "Bi": {"Vzz_1e21_V_per_m2": -35.3, "asymmetry": 0.25, "Vzz_axis": "along b", "isotope": "209Bi", "quadrupole_coupling_size_MHz": 361, "highest_NQR_line_MHz": 59.8}, "Sb": {"Vzz_1e21_V_per_m2": -15.2, "asymmetry": 0.12, "isotope": "121Sb", "quadrupole_coupling_size_MHz": 199, "highest_NQR_line_MHz": 59.5}}}, "structure": {"cell": {"a": 6.516, "b": 10.476, "c": 7.861}, "sites": [["K", "4d", 0, 0.1686, 0], ["K", "4e", 0.5, 0.1719, 0.3448], ["Au", "4c", 0.2547, 0, 0.6789], ["Bi", "2a", 0, 0, 0.4013], ["Sb", "2b", 0.5, 0, 0.9493]], "relaxed_in": "r²SCAN+rVV10", "starting_structure": "a calculated one from the Open Quantum Materials Database"}, "ground_state": {"method": "r²SCAN+rVV10", "program": "dft", "energy_above_hull_meV_per_atom": 1, "magnetic_order": "none"}, "notes_on_the_results": {"notes": ["The gradients are for atoms at rest. Vzz is the tensor's principal value of largest size. A coupling is the size of eQVzz/h, for the isotope's tabulated quadrupole moment Q (Stone, IAEA, INDC(NDS)-0833, 2021, and for Bi arXiv:2503.19488). A site's number counts its element's sites in the structure's order.", "By Löwdin's projections in the DFT code, Bi's p orbital along the axis of Vzz holds 1.62 electrons, and the two across it 1.37 each on average. These counts move charge from anions to cations, so they compare only between sites with like neighbours, and to about 0.03 electron. In our tests such counts followed large changes of a gradient, but not always those of about 10%.", "The gradient at Au is less sure than the known error says. Those of linear gold(I) were 11 to 38% too small, and those of square-planar gold(III) up to 1.9 mm/s off, most of all where the measured one is near zero.", "The remaining notes are on the crystal's structure and ground state.", "Spin–orbit coupling narrows the gap in r²SCAN+rVV10 little, if at all. In our tests on such compounds of Pb, Bi or Po, that gap was typically 20 to 30% narrower than HSE06's, which may itself be too wide."]}, "run_times": {"this_property": ["r²SCAN+rVV10 single point with electric field gradients (8 atoms, 144 k-points): 24 s on 4 vCPUs (Intel Xeon).", "r²SCAN+rVV10 single point (8 atoms, 144 k-points): 47 s on 4 vCPUs (Intel Xeon).", "Together these used 4.7 vCPU-minutes."]}}